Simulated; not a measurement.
{"formula": "Cu4SnP10", "space_group": "R3m", "property": "Seebeck coefficient against doping and temperature", "of": {"carriers": "electrons"}, "method": {"name": "Boltzmann equation at a constant relaxation time, on HSE06's bands with spin–orbit coupling, as our own script fitted them to its levels and r²SCAN's", "program": "The DFT code and BoltzTraP2 26.3.1", "known_error": "In our tests on 16 doped crystals with gaps under 1 eV in r²SCAN, it missed 66 measured coefficients by 20 μV/K in the median, and nine in ten by under 70."}, "notes": ["BoltzTraP2 interpolated the bands from 267 k-points that symmetry leaves distinct, and misses further points near the edges by about 3 meV.", "Each mass is that of one parabolic band with as many electrons and the same conductivity or Seebeck coefficient.", "The values without an axis are for grains of all orientations side by side.", "While one sign of carrier conducts, the coefficient depends on how the relaxation time changes with energy, and not on its length. The second set of values has scattering in proportion to the density of states, which in doped crystals missed measurements by more, nearly always falling short, and sometimes had the wrong sign.", "Doping only moves the Fermi level in the static crystal's bands, which is crude at 10²¹ per cm³. Phonon drag and polarons are left out, and whether the crystal can be so doped or so heated isn't calculated."], "caution": "Some of these results are doubtful; see the notes after them.", "structure": {"cell": {"a": 7.276, "c": 17.762}, "sites": [["Cu", "3a", 0, 0, 0], ["Cu", "9b", 0.1632, 0.8368, 0.2067], ["Sn", "3a", 0, 0, 0.4279], ["P", "3a", 0, 0, 0.873], ["P", "9b", 0.1631, 0.8369, 0.832], ["P", "9b", 0.1647, 0.8353, 0.7092], ["P", "9b", 0.1713, 0.8287, 0.3326]], "relaxed_in": "r²SCAN", "starting_structure": "a calculated one from the Materials Project"}, "values": {"net_doping_per_cm3": [1e+18, 1e+19, 1e+20, 1e+21], "seebeck_coefficient_microvolt_per_K": {"300 K": [-317, -163, -84, -35], "600 K": [-482, -299, -159, -65], "900 K": [-575, -388, -218, -89]}, "seebeck_coefficient_with_scattering_by_density_of_states_microvolt_per_K": {"300 K": [-238, -71, -29, -10], "600 K": [-346, -161, -51, -17], "900 K": [-428, -238, -89, -23]}, "seebeck_coefficient_by_axis_microvolt_per_K": {"a": {"300 K": [-320, -171, -90, -39], "600 K": [-496, -313, -169, -71], "900 K": [-592, -403, -230, -96]}, "c": {"300 K": [-311, -150, -72, -20], "600 K": [-455, -271, -134, -41], "900 K": [-536, -352, -185, -60]}}, "conductivity_over_relaxation_time_1e18_per_ohm_m_s": {"300 K": [0.13, 1.2, 11, 78], "600 K": [0.12, 1.1, 10, 75], "900 K": [0.1, 1.0, 9.5, 70]}, "conductivity_over_relaxation_time_by_axis_1e18_per_ohm_m_s": {"a": {"300 K": [0.12, 1.1, 12, 95], "600 K": [0.11, 1.1, 11, 92], "900 K": [0.11, 1.1, 11, 86]}, "c": {"300 K": [0.15, 1.4, 9.9, 44], "600 K": [0.12, 1.1, 8.8, 42], "900 K": [0.091, 0.88, 7.4, 39]}}, "undoped_seebeck_coefficient_microvolt_per_K": {"600 K": -490, "900 K": -356}, "undoped_seebeck_coefficient_with_scattering_by_density_of_states_microvolt_per_K": {"600 K": -797, "900 K": -556}, "undoped_seebeck_coefficient_by_axis_microvolt_per_K": {"a": {"600 K": -560, "900 K": -445}, "c": {"600 K": -368, "900 K": -179}}, "undoped_conductivity_over_relaxation_time_1e18_per_ohm_m_s": {"600 K": 0.00018, "900 K": 0.014}, "undoped_conductivity_over_relaxation_time_by_axis_1e18_per_ohm_m_s": {"a": {"600 K": 0.00017, "900 K": 0.014}, "c": {"600 K": 0.00019, "900 K": 0.013}}, "undoped_carriers_of_each_sign_per_cm3": {"600 K": 1200000000000000.0, "900 K": 1e+17}, "fermi_level_above_the_conduction_band_bottom_eV": {"300 K": [-0.02, 0.06, 0.2, 0.46], "600 K": [-0.12, 0.01, 0.17, 0.45], "900 K": [-0.27, -0.08, 0.12, 0.43]}, "conductivity_mass_in_electron_masses": {"300 K": [0.22, 0.23, 0.25, 0.36], "600 K": [0.24, 0.25, 0.27, 0.38], "900 K": [0.28, 0.28, 0.3, 0.4]}, "seebeck_mass_in_electron_masses": {"300 K": [0.25, 0.32, 0.64, 1.2], "600 K": [0.46, 0.51, 0.72, 1.1], "900 K": [0.66, 0.68, 0.8, 1.0]}, "highest_power_factor_over_relaxation_time_1e10_W_per_m_K2_s": {"300 K": 11, "600 K": 36, "900 K": 63}, "doping_at_that_power_factor_per_cm3": {"300 K": 5e+20, "600 K": 5e+20, "900 K": 5e+20}, "seebeck_coefficient_at_that_power_factor_microvolt_per_K": {"300 K": -47, "600 K": -88, "900 K": -123}, "with_a_coefficient_of_at_least_100_microvolt_per_K": {"highest_power_factor_over_relaxation_time_1e10_W_per_m_K2_s": {"300 K": 7.5, "600 K": 35}, "doping_at_that_power_factor_per_cm3": {"300 K": 7e+19, "600 K": 4e+20}, "seebeck_coefficient_at_that_power_factor_microvolt_per_K": {"300 K": -100, "600 K": -101}}, "gap_of_these_bands_eV": 1.04}, "ground_state": {"method": "r²SCAN", "program": "dft", "energy_above_hull_meV_per_atom": 0, "magnetic_order": "none"}, "notes_on_the_results": {"notes": ["The bands are r²SCAN's, corrected by a fit to HSE06's own levels at 34 k-points. Near the edges the fit misses a point that is left out of it by about 7 meV, on average.", "The bands have a gap of 1.04 eV, against a gap of 0.59 eV in r²SCAN with spin–orbit coupling.", "Within 0.3 eV of their bottom, the conduction bands have minima at the zone-boundary point k = (0, 0, 1.5) (one valley), at the zone-boundary point k = (0, 0.5, 1) (3 valleys, 0.12 eV higher) and at the zone-boundary point k = (0.5, 0, 0.5) (3 valleys, 0.27 eV higher). Here k is in the reciprocal axes of the conventional cell. Valleys with a barrier of under 15 meV between them count as one.", "The undoped values hang on the gap, and the coefficient above all on the assumption that electrons and holes have the same relaxation time. At 600 K they hold only for a perfect crystal, since a real one's defects can outnumber so few carriers. At 600 K the coefficient can be tens of μV/K off, since the sums count no state over 18 kT from the Fermi level. At 300 K the gap is too wide for the sums to give them.", "The highest power factor is sought among the dopings of 10¹⁷ to 10²¹ per cm³ that give the coefficient the carriers' own sign, and leave the Fermi level within 0.5 eV of the gap. At 300 and 600 K its coefficient is under 100 μV/K in size, so the carriers' own conduction of heat would leave a poor thermoelectric.", "The remaining notes are on the crystal's structure and ground state.", "At its size, the gap in r²SCAN is typically 20 to 40% too narrow, by our tests, and can be under half the real one."]}, "run_times": {"this_property": ["r²SCAN+SOC single point with band energies, 8 runs (15 atoms, 4×4×4 k-mesh): from 15 s (bands at 4 k-points) to 59 s (bands at 76 k-points) on 16 vCPUs (AMD EPYC), summing to 5.1 min.", "Gaussian-process model of a hybrid's correction to the bands, 3 runs: 2 to 3 s each on 4 vCPUs, summing to 7 s.", "HSE06+SOC single point with band energies, 2 runs (15 atoms, 16 k-points, light settings): 4.9 min (bands at 12 k-points) and 6.9 min (bands at 18 k-points) on 16 vCPUs (AMD EPYC).", "BoltzTraP2, band interpolation and Boltzmann transport (15 atoms, 26 bands, 267 irreducible k-points): 13 s on 4 vCPUs (AMD EPYC).", "BoltzTraP2, band interpolation and search for valleys (15 atoms, 26 bands, 267 irreducible k-points): 10 s on 4 vCPUs (AMD EPYC).", "Together these used 4.6 vCPU-hours."]}}